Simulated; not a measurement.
{"formula": "BaAl2Si2O8", "space_group": "C2/c", "property": "surface energy and band edges", "of": {"face": "(1 1 0)", "termination": "O, with Al at 0.23 Å beneath it as cut"}, "method": {"name": "r²SCAN on a slab", "program": "dft"}, "notes": ["The cut breaks 7.5 Ba–O (2.83 to 3.18 Å), 5.0 Al–O (1.73 to 1.75 Å) and 2.5 Si–O (1.63 Å) bonds per nm², for the two new faces together.", "The slab is bare and stoichiometric. A learned potential (PET-OMat) chose its cut and starting positions, from which r²SCAN relaxed it, with its middle held.", "The remaining notes are on the crystal's structure and ground state.", "The gap in r²SCAN is typically 20 to 30% too narrow, by our tests."], "caution": "Some of these results are doubtful; see the notes after them.", "values": {"surface_energy_J_per_m2": null, "ionisation_energy_eV": null, "electron_affinity_eV": null}, "structure": {"cell": {"a": 13.31, "b": 13.079, "c": 8.657, "beta": 100.89}, "sites": [["Ba", "8f", 0.1856, 0.25, 0.2173], ["Al", "8f", 0.0768, 0.1273, 0.534], ["Al", "8f", 0.1332, 0.4331, 0.8907], ["Si", "8f", 0.0763, 0.3648, 0.5251], ["Si", "8f", 0.1416, 0.0688, 0.9019], ["O", "8f", 0.0467, 0.3712, 0.9891], ["O", "8f", 0.0557, 0.1192, 0.9897], ["O", "8f", 0.1069, 0.25, 0.4762], ["O", "8f", 0.1175, 0.4356, 0.3967], ["O", "8f", 0.1309, 0.054, 0.402], ["O", "8f", 0.1353, 0.3863, 0.7033], ["O", "8f", 0.1395, 0.1137, 0.7275], ["O", "8f", 0.2496, 0.1123, 0.0028]], "relaxed_in": "r²SCAN", "starting_structure": "a calculated one from the Materials Project", "slab": {"atoms": 156, "thickness_A": 27.7, "surface_cell": {"a": 8.66, "b": 9.33, "gamma": 82.3}}}, "ground_state": {"method": "r²SCAN", "program": "dft", "energy_above_hull_meV_per_atom": 0, "magnetic_order": "none"}, "notes_on_the_results": {"notes": ["More than 3.5 Å below the face, neighbouring atoms move 0.7 Å against each other as the slab relaxes, so it may no longer be a piece of this crystal. So its figures are unreliable, and none is given as a value."], "on_the_method": {"known_error": "None applies, since it gives no value."}}, "run_times": {"this_property": ["The learned potential PET-OMat, first guess at the structure, which DFT may not use (52 atoms): 22 s on 4 vCPUs (AMD EPYC).", "The learned potential PET-OMat, screening and relaxations of candidate slabs, 5 runs: from 3.5 min (at most 128 atoms, 1 face) to 15 min (at most 128 atoms, 8 faces) on 16 vCPUs, summing to 37 min.", "r²SCAN relaxation in a fixed cell, 7 runs (4 k-points, cell with vacuum): from 36 s (104 atoms, 6 steps) to 1.7 min (156 atoms, 10 steps) on 16 vCPUs, summing to 8.3 min.", "r²SCAN single point, 11 runs: from 12 s (52 atoms, 3×3×3 k-mesh) to 2.4 min (156 atoms, 9 k-points, cell with vacuum) on 16 vCPUs, summing to 8.6 min.", "r²SCAN single point with band energies, 4 runs: from 9 s (52 atoms, 12 k-points, bands at 1 k-point) to 3.6 min (156 atoms, 9 k-points, bands at 10 k-points, cell with vacuum) on 16 vCPUs (AMD EPYC), summing to 9.2 min.", "r²SCAN single point with band energies (52 atoms, 8 k-points, bands at 1 k-point): 14 s on 4 vCPUs (AMD EPYC).", "HSE06 single point with band energies (52 atoms, 8 k-points, bands at 2 k-points): 28 s on 32 vCPUs (AMD EPYC).", "HSE06 single point (104 atoms, 4 k-points, cell with vacuum): 2.3 min on 16 vCPUs (AMD EPYC).", "Together these used 18 vCPU-hours.", "These runs were for 4 cuts of its faces together."]}}